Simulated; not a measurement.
{"formula": "LaGaOS2", "space_group": "Pbcm", "property": "doping limits", "method": {"name": "r²SCAN supercells of the charged native defects, at one k-point, corrected for their size, and set against HSE06's band edges", "program": "VASP 6.6.1, with our DFT code for the band edges and the permittivity, and pydefect 0.10.1 for the correction", "known_error": "Where two crystals' limits differed by 0.75 eV or more, the one with the lower value had reached the higher measured carrier density in 26 of 26 p-type pairs, mostly against three oxides, and 36 of 47 n-type ones, and in wide gaps the limits can be too hopeful by 0.7 eV or more."}, "notes": ["The limits are from vacancies of La, Ga, O and S; interstitial La, Ga, O and S; the antisites O on La, O on Ga, S on La, S on Ga, La on O, La on S, Ga on O, Ga on S and Ga on La. Net charges are in brackets, with any spin. With its electrons paired, each is taken at its usual charges, or, if it has none, at growing charges of both signs, up to one that is too great for it, and beyond 4 only as far as its ions' full charges lead. Unpaired electrons are tried where one of those states has a level for them. A listed state needn't be the defect's stable one anywhere in the gap, and at a high charge may include carriers that the host traps beside it. The supercell has 80 atoms, and its images lie 11.6 Å apart. There, at one mean-value k-point, away from Γ, VASP relaxed 153 defect structures with PBEsol, and then, with r²SCAN, each defect's best at each charge that it held. A relaxation stops, often at its first step in the second functional, once it is predicted to gain under 4 meV more in the first or 8 meV in the second, and that gain is counted. One that runs out of steps may have up to 50 meV left. The size correction (after Kumagai and Oba) uses a static permittivity of 16 to 33 by axis.", "A limit is the Fermi level at which the first of these native defects costs nothing, and says nothing of whether a dopant dissolves or is shallow.", "The remaining notes are on the crystal's structure and ground state.", "A real form can lie above another if it is made at high pressure or temperature. DFT can also misrank two forms, as r²SCAN puts rutile above anatase, and hcp Co above bcc.", "The gap in r²SCAN is typically 20 to 30% too narrow, by our tests."], "caution": "Some of these results are doubtful; see the notes after them.", "values": {"host_band_gap_eV": 3.04, "p_type_limit_above_valence_band_eV": 0.28, "n_type_limit_below_conduction_band_eV": 0.82, "growth_for_these_limits": "the best for each doping", "are_only_lower_bounds": true}, "structure": {"cell": {"a": 5.791, "b": 11.51, "c": 5.574}, "sites": [["La", "4d", 0.1501, 0.1075, 0.25], ["Ga", "4d", 0.4815, 0.8351, 0.25], ["O", "4c", 0.3758, 0.25, 0], ["S", "4d", 0.0999, 0.8452, 0.25], ["S", "4d", 0.3427, 0.5096, 0.25]], "relaxed_in": "r²SCAN", "starting_structure": "a calculated one from the Materials Project"}, "ground_state": {"method": "r²SCAN", "program": "our DFT code", "energy_above_hull_meV_per_atom": 13, "magnetic_order": "none"}, "notes_on_the_results": {"notes": ["Aligned by the mean electrostatic potential, HSE06's valence-band top lies 0.38 eV below r²SCAN's, and its conduction-band bottom 0.31 eV above r²SCAN's, whose gap is 2.36 eV with the supercell's settings. The chemical potentials are bounded by the crystal's competing phases, calculated in our DFT code with r²SCAN at 0 K, and by O₂ at 1000 K and 1 bar, with free energies from CODATA and the NIST-JANAF tables. Any lower form of its own formula is ignored.", "p-type limit: 0.28 eV, counted from the valence-band top into the gap. With the Fermi level there, the S vacancy (2+) costs nothing. This is in the growth that favours p-type doping most, with chemical potentials, counted from the elements at 0 K, of −6.46 eV for La, −2.03 eV for Ga, −2.29 eV for O and 0.00 eV for S, in equilibrium with elemental S, solid Ga₂S₃ from the Materials Project and solid La₂O₂(SO₄) from the Materials Project.", "In that growth, with the Fermi level at the valence-band top, the formation energies, in the order in which the donors would pin it, are −0.56 eV for the S vacancy (2+), 0.63 eV for Ga on S (5+), 0.49 eV for interstitial Ga (3+), 1.52 eV for Ga on O (5+), 0.98 eV for S on La (3+), 2.23 eV for La on S (5+), 1.48 eV for O on Ga (3+), 1.99 eV for Ga on O (4+, spin 1/2), 1.60 eV for Ga on S (3+), 2.97 eV for La on O (5+), 1.92 eV for Ga on O (3+), 2.15 eV for O on La (3+), 1.60 eV for S on La (2+, spin 1/2), 3.39 eV for La on S (4+, spin 1/2), 2.84 eV for interstitial La (3+), 4.08 eV for La on O (4+, spin 1/2), 1.14 eV for the S vacancy (+, spin 1/2), 2.48 eV for interstitial Ga (2+, spin 1/2), 2.82 eV for Ga on S (2+, spin 1/2), 4.41 eV for La on S (3+), 1.92 eV for S on Ga (+), 4.27 eV for Ga on O (2+, spin 1/2), 2.16 eV for S on La (+), 6.51 eV for La on O (3+), 5.32 eV for interstitial La (2+, spin 1/2), 2.68 eV for O on Ga (+), 5.84 eV for La on S (2+, spin 1/2), 3.44 eV for O on La (+), 3.96 eV for Ga on S (+), 8.06 eV for La on O (2+, spin 1/2), 4.38 eV for interstitial Ga (+), 5.39 eV for Ga on O (+), 7.98 eV for La on S (+, spin 1) and 9.73 eV for La on O (+). Where a defect costs more at a greater charge, by these energies it never takes that charge with the Fermi level in the gap. Around the S vacancy (2+), its nearest Ga (at first 2.25 Å away) moves about 0.15 Å outwards.", "n-type limit: 0.82 eV, counted from the conduction-band bottom into the gap. With the Fermi level there, the La vacancy (3−) costs nothing. This is in the growth that favours n-type doping most, with chemical potentials, counted from the elements at 0 K, of −4.70 eV for La, −0.42 eV for Ga, −3.38 eV for O and −1.14 eV for S, in equilibrium with solid La₂O₂S from the Materials Project, solid GaS from the Materials Project and solid La₃GaOS₅ from the Materials Project.", "In that growth, with the Fermi level at the conduction-band bottom, the formation energies, in the order in which the acceptors would pin it, are −2.47 eV for the La vacancy (3−), −2.19 eV for the Ga vacancy (3−), −0.92 eV for Ga on La (2−), −0.96 eV for S on La (5−), −0.85 eV for O on La (5−), −0.64 eV for O on Ga (5−), −0.25 eV for the Ga vacancy (2−, spin 1/2), 0.05 eV for S on La (4−, spin 1/2), 0.27 eV for O on Ga (3−), 0.65 eV for O on Ga (4−, spin 1/2), 0.59 eV for S on La (3−), 0.46 eV for interstitial O (2−), 1.25 eV for O on La (4−, spin 1/2), 1.13 eV for Ga on S (3−), 1.15 eV for O on La (3−), 1.03 eV for the S vacancy (2−), 1.83 eV for interstitial S (2−), 1.84 eV for O on Ga (2−, spin 1/2), 2.00 eV for Ga on S (2−, spin 1/2), 2.00 eV for S on La (2−, spin 1/2), 1.09 eV for Ga on La (−, spin 1/2), 2.43 eV for O on La (2−, spin 1/2), 3.78 eV for Ga on O (3−), 1.44 eV for the S vacancy (−, spin 1/2), 3.98 eV for Ga on O (2−, spin 1/2), 7.09 eV for La on O (3−), 2.42 eV for Ga on S (−), 7.70 eV for La on S (3−), 3.19 eV for interstitial S (−, spin 1/2), 7.26 eV for La on S (2−, spin 1/2), 7.28 eV for La on O (2−, spin 1/2), 4.00 eV for S on La (−), 4.29 eV for Ga on O (−), 4.78 eV for O on Ga (−), 4.80 eV for O on La (−), 6.96 eV for La on S (−) and 7.70 eV for La on O (−, spin 1). Where a defect costs more at a greater charge, by these energies it never takes that charge with the Fermi level in the gap. Around the La vacancy (3−), its 2 nearest O (at first 2.52 Å away) move about 0.2 Å outwards, and its 2 nearest S (at first 3.03 to 3.07 Å away) move about 0.1 Å outwards.", "HSE06 often falls short in a gap this wide. DD-RSH-CAM, a hybrid whose exact exchange follows the crystal's screening in r²SCAN, puts the band edges 3.4 eV apart, by our DFT code and without spin–orbit coupling. In oxides that is often 0.5 eV or more too wide. With its edges in place of HSE06's, the same defects would give a p-type limit of 0.42 eV and an n-type limit of 1.07 eV. In our tests on four oxides and nitrides, published n-type limits lay within about 0.2 eV of DD-RSH-CAM's, and three p-type ones between the two hybrids'.", "The O vacancy (2+), the O vacancy (+), O on La (2+), O on Ga (2+), S on Ga (3+), S on Ga (2+) and Ga on S (4+) are left out, since each doesn't hold that charge here, and takes electrons from the valence band or from distant atoms. Whether a defect holds a charge was tested only in PBEsol or r²SCAN, so a state that is left out might be held with the Fermi level between r²SCAN's band edge and HSE06's. The p-type limit lies beyond r²SCAN's own band edge, so such a state could pin the Fermi level sooner. One of the runs for each of O on La (+) and O on La (5−) gave no usable energy, so a cheaper form may have been missed. A hole or an electron in a wide orbital that is made of a band's own states is taken to move with that band's edge from r²SCAN to HSE06. The formation energies above include that change, which is 0.61 eV for La on S (3−) and 0.31 eV for La on S (2−, spin 1/2).", "A self-trapped hole in the perfect crystal, which isn't counted here, costs nothing with the Fermi level 0.31 eV above the valence-band top, so by this method it pins the Fermi level there first.", "The remaining notes are on the crystal's structure and ground state.", "The crystal lies 13 meV per atom above another structure of this formula, one built by analogy with a form of LaGaOSe₂, in space group Pca2_1."]}, "run_times": {"this_property": ["Our DFT code, r²SCAN single point (20 atoms, 24 k-points): 19 s on 4 vCPUs (Intel Xeon).", "Our DFT code, HSE06 single point with band energies (20 atoms, 24 k-points, bands at 3 k-points): 2.1 min on 16 vCPUs (AMD EPYC).", "Our DFT code, r²SCAN single point with band energies (20 atoms, 64 k-points, bands at 4 k-points): 35 s on 4 vCPUs (Intel Xeon).", "Our DFT code, r²SCAN DFPT Γ-point phonons, permittivity and Born charges with their ground state (20 atoms, 48 k-points, further k-points of its own for the field's response): 75 s on 16 vCPUs (AMD EPYC).", "pydefect, finite-size charge corrections, 225 runs: 1 to 5 s each on 4 vCPUs, summing to 8.8 min.", "Our DFT code, r²SCAN DFPT permittivity and Born charges with their ground state (20 atoms, 48 k-points, further k-points of its own for the field's response): 25 s on 16 vCPUs (AMD EPYC).", "Our DFT code, RPA@r²SCAN dielectric matrix at one q-point with its ground state (20 atoms, 2 k-points, 1,550 empty bands, 150 eV screening cutoff): 52 s on 16 vCPUs (Intel Xeon).", "Our DFT code, DD-RSH-CAM single point (20 atoms, 24 k-points): 1.8 min on 16 vCPUs (Intel Xeon).", "Our DFT code, DD-RSH-CAM's screened stand-in single point with band energies (20 atoms, 24 k-points, bands at 3 k-points): 5.0 min on 16 vCPUs (Intel Xeon).", "Its runs, timed or not, include those on the perfect crystal, and any on an element, but not those behind its hull of competing phases."]}}